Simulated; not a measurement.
{"material": "amorphous SiO₂/largely crystalline HfO₂ with an oxide layer of Po, at 10.9×10¹⁴ cations/cm²", "family": "thinner and thicker dipole layers between amorphous silica and largely crystalline hafnia", "design": {"dopant": "Po", "codopant": null, "share": 50, "cations": 12}, "added_cations_1e14_per_cm2": {"Po": 10.88}, "method": "Learned potentials made this structure. NEP89 quenched the two films, and PET-MAD relaxed them, and then, with every mass set to 25 u, melted the middle of the stack at 5000 K, held it at 3200 K for 4.5 ps, cooled it to 1400 K in 9 ps and then to 100 K, and relaxed it. r²SCAN at 500 eV (PAW, Γ point, dipole correction) then relaxed it for up to 12 steps, towards 0.12 eV/Å. Atoms tagged 0 stayed where the potentials put them, and those tagged 2 moved as one body. The undoped stacks' and crystalline oxides' values were calculated beforehand in the DFT code, with the same PAW files. A threshold shift is the vacuum step of a blank, which is the same stack with a layer of HfO₂, less this stack's. The blank's layer has as many cations as this one. What HSE06 adds to the blank is taken from a blank with eight. No cell was tested for whether bonds still join the silica to the hafnia.", "check_against_measurements": "At this dose the method failed its check. With La, Al and Y, mean shifts from the blank were 0.37 V off, where predicting no shift gives 0.29, though the three came out in the measured order. From the stack with no layer, which wasn't the check's zero, they were 0.20 V off. The measured values were interpolated or scaled from other doses, and the other elements and quantities are unchecked at this one. No measured shift was compared for Po.", "limits": "There is no silicon channel, gate metal or fixed charge, and the layer was put at the interface by hand. The potentials have no explicit long-range electrostatics. PET-MAD's energies favour large dipoles more than r²SCAN's do, so it probably exaggerates differences between layers. The slab's free faces can set its gap. The melt's height is fixed by an assumed volume for each oxide, which the added thickness mostly repeats.", "note": "This is one small glass. Its step scatters from glass to glass by 0.6 to 1.2 V, depending on the layer, so only the mean of many is a prediction. A state's shares are as the DFT code divides it among the atoms, and another division would give other shares.", "zero_of_the_shifts": "The blank only adds HfO₂ to HfO₂, which should shift nothing, yet its vacuum step lies 0.41 ± 0.05 V from that of the stack with no layer, for an unknown cause. So the zero of these shifts is unsure by about that much, and those from the blank were mostly more negative than the measured ones.", "threshold_shift_of_all_cells_V": {"mean": -0.994, "standard_error": 0.062, "cells": 125, "mean_from_the_stack_with_no_layer": -0.578}, "r2SCAN": {"vacuum_step_hafnia_less_silica_eV": -0.806, "slab_gap_eV": 2.658, "highest_filled_state_shares": {"O": 0.92, "Si": 0.0, "Hf": 0.04, "Po": 0.04}, "lowest_empty_state_shares": {"O": 0.47, "Si": 0.01, "Hf": 0.04, "Po": 0.48}, "threshold_shift_V": -0.652, "largest_force_left_eV_per_angstrom": 3.57, "dopants": {"Po": {"effective_coordination_number": 3.89, "oxygen_bond_angstrom": 2.096, "share_of_its_oxygens_on_Si": 0.3, "share_of_its_oxygens_on_Hf": 0.49}}, "Si_O_Si_bridges": 41, "oxygens_on_one_Si": 14, "O_O_bonds": 0}, "structure_from_the_learned_potentials": {"cell_angstrom": [10.5, 10.5, 31.0], "elements": "O O O O O O O O O Si O O Si Si O Si Si Si O O O O O O O Si O O O O O Si O O O O O O O O O O Si Si Si O Si O O O Si O O O Si Si O O Si Si Si O Si O Si Si O O Si O Si Si O Hf O O O O O O O Hf Hf O O O Hf Hf O Hf O O O Hf Hf O Hf O O O Hf O O O O O O Hf O O O O Hf O O Hf O Hf Hf O O O O Hf O Hf O O O O O Hf O Hf Hf O Hf Hf O Hf O Hf O O Po Po Po Po Po O O O O O O O O O O Po O O Po Po O O O Po Po O O Po O O O O Po O O O", "tags": "100100010010101110101101110110001101111000110010000000101110111110110000222121121221112121122211111112121211212221111122122112111222221221222122111111111111111111111111111111111111", "positions_angstrom": [[4.361, 2.933, 8.777], [7.977, 2.748, 6.797], [0.426, 9.484, 7.379], [3.109, 8.132, 17.289], [2.584, 2.646, 5.67], [4.185, 0.449, 6.131], [9.515, 9.741, 5.193], [1.754, 5.874, 9.897], [2.039, 4.202, 7.696], [7.746, 1.691, 7.993], [4.56, 5.426, 18.313], [6.371, 1.012, 7.536], [3.289, 1.691, 9.119], [0.568, 9.525, 5.753], [1.165, 4.413, 15.048], [5.06, 4.378, 9.197], [2.353, 5.29, 14.327], [9.56, 9.828, 8.167], [6.677, 0.332, 14.481], [1.297, 8.131, 5.256], [8.7, 6.324, 9.889], [4.265, 0.493, 9.697], [8.597, 4.931, 5.556], [8.319, 8.372, 11.648], [8.468, 3.433, 11.484], [5.106, 4.151, 14.516], [0.085, 3.268, 6.168], [6.778, 6.347, 11.512], [6.487, 1.854, 12.187], [8.351, 9.051, 7.412], [9.152, 0.88, 7.997], [5.559, 10.349, 6.789], [6.027, 4.702, 13.288], [9.337, 6.03, 12.394], [2.138, 6.81, 7.431], [2.312, 2.081, 10.354], [9.525, 9.405, 9.713], [5.784, 2.364, 18.369], [8.181, 2.483, 14.134], [9.245, 4.48, 8.14], [2.243, 1.184, 7.822], [7.773, 6.522, 7.507], [8.304, 6.749, 11.383], [4.308, 8.156, 11.932], [9.147, 3.828, 6.631], [1.614, 5.299, 5.373], [5.528, 5.462, 11.961], [8.038, 7.598, 5.17], [1.598, 0.23, 5.42], [6.657, 4.666, 8.766], [1.607, 3.85, 6.178], [4.051, 5.562, 8.689], [10.165, 6.702, 6.536], [6.602, 9.758, 5.649], [7.737, 2.007, 11.137], [1.216, 6.734, 6.096], [4.458, 0.524, 20.4], [1.65, 5.732, 12.937], [5.23, 9.681, 9.575], [2.69, 1.112, 6.252], [6.724, 1.799, 13.818], [2.701, 8.392, 12.058], [8.26, 9.694, 10.704], [1.513, 0.263, 12.561], [1.321, 3.001, 15.946], [8.066, 5.465, 8.687], [5.078, 4.403, 10.836], [8.591, 0.617, 11.431], [8.619, 6.443, 6.134], [5.19, 9.317, 8.021], [2.451, 5.576, 8.444], [8.099, 9.102, 5.8], [5.593, 3.897, 24.013], [4.123, 7.397, 25.4], [2.827, 2.15, 25.775], [1.778, 5.558, 22.251], [5.27, 9.147, 25.826], [4.337, 7.413, 20.058], [6.804, 9.885, 10.026], [8.122, 3.898, 23.823], [7.007, 2.09, 22.186], [6.709, 5.647, 24.304], [1.458, 2.15, 24.3], [1.678, 2.076, 22.112], [3.903, 3.288, 19.911], [9.619, 7.537, 20.012], [1.46, 9.149, 24.298], [0.267, 5.771, 19.865], [0.021, 2.147, 25.827], [2.966, 0.466, 21.74], [2.03, 10.421, 19.844], [2.828, 9.152, 25.773], [2.826, 5.653, 25.774], [4.123, 0.397, 25.403], [5.717, 5.78, 19.981], [5.978, 7.699, 17.796], [2.847, 3.794, 21.685], [2.7, 3.04, 16.822], [9.527, 5.538, 21.549], [9.929, 5.949, 17.93], [3.083, 7.142, 21.7], [2.873, 7.399, 23.816], [6.943, 9.274, 22.104], [5.268, 5.646, 25.825], [4.214, 2.248, 22.152], [8.077, 5.65, 25.779], [7.364, 5.624, 18.553], [5.544, 2.222, 20.612], [0.343, 3.9, 24.014], [4.729, 10.162, 17.944], [0.344, 7.399, 24.012], [0.021, 9.149, 25.826], [9.374, 7.398, 25.406], [1.597, 7.282, 20.376], [9.351, 2.235, 21.281], [2.986, 4.216, 18.413], [4.137, 9.046, 21.973], [0.465, 9.042, 20.452], [4.122, 3.896, 25.404], [8.123, 0.399, 23.821], [4.227, 5.418, 21.471], [8.079, 2.15, 25.78], [8.124, 7.398, 23.821], [8.181, 3.981, 21.665], [7.046, 5.701, 22.22], [6.71, 2.149, 24.305], [1.632, 9.288, 22.156], [9.47, 9.135, 21.97], [5.275, 5.034, 15.809], [2.872, 0.399, 23.817], [5.595, 0.399, 24.013], [9.375, 0.397, 25.404], [0.344, 0.399, 24.009], [1.458, 5.65, 24.3], [4.665, 6.789, 16.63], [5.269, 2.148, 25.83], [6.711, 9.148, 24.303], [8.371, 0.359, 21.654], [5.597, 7.398, 24.012], [9.373, 3.898, 25.407], [8.078, 9.151, 25.778], [8.402, 7.333, 21.697], [2.87, 3.899, 23.819], [0.02, 5.649, 25.828], [1.131, 7.19, 11.617], [9.43, 3.953, 13.204], [10.219, 2.068, 19.342], [2.712, 10.18, 17.79], [7.993, 7.612, 17.637], [1.619, 9.443, 15.593], [7.897, 9.054, 16.064], [4.402, 6.56, 12.294], [1.348, 1.85, 14.779], [9.34, 4.022, 19.451], [6.616, 3.968, 20.417], [8.6, 1.86, 18.069], [5.533, 2.589, 14.607], [9.665, 0.095, 19.974], [1.855, 5.87, 18.104], [1.201, 7.357, 16.798], [0.111, 3.04, 16.996], [3.544, 4.223, 13.971], [5.492, 9.114, 20.431], [2.231, 2.127, 12.452], [5.347, 7.925, 15.169], [8.12, 6.238, 16.123], [2.858, 6.4, 15.376], [6.851, 8.788, 14.235], [0.376, 10.136, 14.201], [4.659, 8.405, 10.362], [0.811, 8.861, 18.198], [6.789, 0.766, 17.922], [7.027, 0.646, 20.024], [0.246, 8.336, 13.298], [1.567, 4.126, 19.967], [7.463, 2.135, 9.55], [8.581, 4.469, 17.382], [6.969, 7.379, 20.292], [5.226, 9.152, 12.78], [0.413, 2.946, 12.173]]}, "structure_after_r2SCAN": {"cell_angstrom": [10.5, 10.5, 31.0], "elements": "O O O O O O O O O Si O O Si Si O Si Si Si O O O O O O O Si O O O O O Si O O O O O O O O O O Si Si Si O Si O O O Si O O O Si Si O O Si Si Si O Si O Si Si O O Si O Si Si O Hf O O O O O O O Hf Hf O O O Hf Hf O Hf O O O Hf Hf O Hf O O O Hf O O O O O O Hf O O O O Hf O O Hf O Hf Hf O O O O Hf O Hf O O O O O Hf O Hf Hf O Hf Hf O Hf O Hf O O Po Po Po Po Po O O O O O O O O O O Po O O Po Po O O O Po Po O O Po O O O O Po O O O", "tags": "100100010010101110101101110110001101111000110010000000101110111110110000222121121221112121122211111112121211212221111122122112111222221221222122111111111111111111111111111111111111", "positions_angstrom": [[4.349, 2.922, 8.75], [7.977, 2.748, 6.797], [0.426, 9.484, 7.379], [2.627, 7.974, 17.256], [2.584, 2.646, 5.67], [4.185, 0.449, 6.131], [9.515, 9.741, 5.193], [1.714, 5.852, 9.86], [2.039, 4.202, 7.696], [7.746, 1.691, 7.993], [4.383, 5.004, 18.207], [6.371, 1.012, 7.536], [3.266, 1.693, 9.114], [0.568, 9.525, 5.753], [0.959, 4.309, 14.948], [5.055, 4.361, 9.173], [2.126, 5.174, 14.143], [9.56, 9.828, 8.167], [6.478, 0.169, 14.459], [1.297, 8.131, 5.256], [8.608, 6.272, 9.968], [4.236, 0.491, 9.699], [8.597, 4.931, 5.556], [8.272, 8.333, 11.666], [8.235, 3.38, 11.525], [4.838, 4.013, 14.398], [0.085, 3.268, 6.168], [6.557, 6.451, 11.537], [6.329, 1.673, 12.121], [8.351, 9.051, 7.412], [9.152, 0.88, 7.997], [5.559, 10.349, 6.789], [5.821, 4.701, 13.281], [9.034, 5.901, 12.502], [2.138, 6.81, 7.431], [2.267, 2.082, 10.319], [9.478, 9.374, 9.708], [5.343, 2.076, 18.118], [7.976, 2.334, 14.098], [9.245, 4.48, 8.14], [2.243, 1.184, 7.822], [7.773, 6.522, 7.507], [8.125, 6.703, 11.447], [4.054, 8.086, 11.847], [9.147, 3.828, 6.631], [1.614, 5.299, 5.373], [5.359, 5.454, 11.936], [8.038, 7.598, 5.17], [1.598, 0.23, 5.42], [6.657, 4.666, 8.766], [1.607, 3.85, 6.178], [4.051, 5.562, 8.689], [10.165, 6.702, 6.536], [6.602, 9.758, 5.649], [7.606, 1.923, 11.128], [1.216, 6.734, 6.096], [3.872, 0.126, 19.94], [1.394, 5.488, 12.706], [5.18, 9.668, 9.577], [2.69, 1.112, 6.252], [6.532, 1.628, 13.762], [2.458, 8.332, 11.789], [8.213, 9.648, 10.708], [1.13, 0.132, 12.408], [1.018, 2.829, 15.759], [8.066, 5.465, 8.687], [5.058, 4.353, 10.806], [8.53, 0.575, 11.437], [8.619, 6.443, 6.134], [5.19, 9.317, 8.021], [2.451, 5.576, 8.444], [8.099, 9.102, 5.8], [5.043, 3.468, 23.754], [3.574, 6.969, 25.142], [2.278, 1.722, 25.517], [1.168, 5.152, 21.884], [4.72, 8.718, 25.567], [3.943, 6.969, 19.889], [6.748, 9.843, 10.055], [7.573, 3.47, 23.564], [6.503, 1.64, 21.923], [6.16, 5.218, 24.045], [0.909, 1.722, 24.042], [1.181, 1.68, 21.795], [3.576, 2.953, 19.756], [9.212, 6.995, 19.938], [0.91, 8.72, 24.04], [-0.06, 5.309, 20.131], [-0.529, 1.718, 25.568], [2.461, 0.031, 21.444], [1.434, 10.087, 19.592], [2.279, 8.723, 25.514], [2.277, 5.224, 25.516], [3.573, -0.032, 25.144], [5.335, 5.355, 19.953], [5.581, 7.466, 17.657], [2.432, 3.362, 21.439], [2.411, 2.623, 16.586], [9.0, 5.116, 21.6], [9.967, 5.501, 17.929], [2.611, 6.814, 21.44], [2.323, 6.97, 23.557], [6.391, 8.893, 21.856], [4.718, 5.218, 25.567], [3.738, 1.743, 21.889], [7.528, 5.221, 25.521], [7.123, 5.315, 18.468], [5.091, 1.75, 20.353], [-0.207, 3.471, 23.755], [4.343, 10.074, 17.246], [-0.206, 6.971, 23.754], [-0.528, 8.72, 25.567], [8.824, 6.97, 25.147], [1.242, 6.912, 19.983], [8.877, 1.768, 21.105], [2.779, 3.814, 18.162], [3.628, 8.703, 21.697], [-0.031, 8.628, 20.158], [3.572, 3.468, 25.145], [7.574, -0.03, 23.563], [3.727, 5.043, 21.378], [7.53, 1.722, 25.522], [7.575, 6.969, 23.563], [7.715, 3.509, 21.461], [6.496, 5.277, 21.926], [6.161, 1.72, 24.047], [1.123, 8.803, 21.876], [8.952, 8.735, 21.724], [4.878, 4.806, 15.76], [2.323, -0.03, 23.558], [5.045, -0.03, 23.755], [8.826, -0.031, 25.146], [-0.205, -0.03, 23.751], [0.908, 5.222, 24.041], [4.139, 6.498, 16.628], [4.72, 1.719, 25.572], [6.161, 8.72, 24.044], [7.847, -0.084, 21.414], [5.047, 6.969, 23.754], [8.823, 3.469, 25.149], [7.529, 8.722, 25.52], [7.917, 6.934, 21.516], [2.321, 3.47, 23.56], [-0.53, 5.22, 25.57], [0.884, 6.941, 11.561], [9.251, 3.802, 13.182], [9.777, 1.632, 19.234], [2.351, 9.953, 17.468], [7.594, 7.342, 17.608], [1.4, 9.535, 15.479], [7.561, 8.767, 16.022], [4.143, 6.479, 12.174], [0.932, 1.778, 14.5], [9.03, 3.672, 19.461], [6.217, 3.494, 20.171], [8.199, 1.633, 17.979], [5.303, 2.46, 14.449], [9.153, -0.315, 19.718], [2.057, 5.531, 17.449], [0.731, 6.941, 16.709], [-0.2, 2.798, 16.791], [3.299, 4.069, 13.787], [5.036, 8.727, 20.105], [1.939, 2.0, 12.411], [5.026, 7.565, 15.125], [8.073, 5.988, 16.106], [2.608, 6.41, 15.013], [6.46, 8.557, 14.259], [0.104, 10.009, 14.06], [4.592, 8.39, 10.34], [0.064, 8.432, 17.957], [6.36, 0.534, 17.575], [6.528, 0.166, 19.704], [0.172, 8.104, 13.314], [1.282, 3.802, 19.613], [7.418, 2.098, 9.536], [8.445, 4.242, 17.382], [6.531, 7.044, 20.088], [4.853, 9.052, 12.84], [0.218, 2.926, 12.048]]}, "run_times": ["melt and quench of 2 cells with the learned potential PET-MAD, 64 runs (180 atoms): 2,282 to 5,614 s each on 4 vCPUs (AMD EPYC, Intel Xeon).", "r²SCAN relaxation, 125 runs (180 atoms): 620 to 2,383 s each on 16 vCPUs (AMD EPYC, Intel Xeon).", "HSE06 single point, 4 runs (180 atoms): 995 to 1,113 s each on 16 vCPUs (AMD EPYC)."]}